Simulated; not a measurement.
{"material": "P6₃/mmc Sr(0001) on R-3m Sb(0001)", "family": "joints between two conductors", "design": {"substrate": "Sb", "film": "Sr", "fit": 1}, "method": "One abrupt interface between two stoichiometric slabs in vacuum, at 0 K, with the film strained to the substrate. Indices are on the axes of each space group's standard setting. Each crystal was relaxed beforehand in r²SCAN+rVV10 in VASP. The learned potential PET-MAD ranked its faces and endings, and with D3 chose the arrangement, and but for magnetic metals and some other magnets set the film's thinning and inner displacements and each slab's far face, which DFT holds as they are. r²SCAN+rVV10 in our DFT code (PAW, 480 eV, dipole correction) relaxed up to 6 Å on each side of the interface, and the same atoms of each slab alone, for up to three pairs of endings. The values are those of the pair with the highest work of separation less the cost of its two cuts, which is the potential's less what the bare slabs gain in DFT.", "check_against_measurements": {"summary": "The works were compared with published values for 30 pairs. The 6 pairs of solid elements, whose values rest on estimated surface energies, were 0.27 J/m² off (root mean square), but the 24 of a metal on a carbide, nitride or boride, mostly measured as liquid drops and then raised by 28% (the median by which the solid metals' calculated surface energies exceed their liquids' measured surface tensions), were 1.3 J/m² too high on average, and their differences hardly beat predicting none (1.15 against 1.26 J/m²). The work functions of 41 faces, nearly all of elements, were 0.31 eV off, and 0.11 eV too low on average. Works between other compounds, and the distance, are unchecked. About a fifth of the library was added after this comparison: most of its magnets, ordered alloys and semimetals, every crystal of over 24 atoms, and those with Pr, Nd or a noble gas.", "properties": {"work of separation": {"bar": "missed, with an error in a change of 1.18 J/m², against a bar of 0.45 and 1.44 for predicting no change", "least_change_taken_as_resolved": "1.45 J/m²"}, "contact potential": {"bar": "missed, with an error in a change of 0.41 eV, against a bar of 0.30 and 0.82 for predicting no change", "least_change_taken_as_resolved": "0.45 eV"}}}, "warnings": ["Nothing tests how far the two crystals would react in time, or whether this interface could be grown. Other faces, endings or oxygen contents can give very different values."], "caution": "Some of these results are doubtful; see the notes after them.", "substrate": {"formula": "Sb", "space_group": "R-3m", "lattice_lengths_A": [4.33, 4.33, 11.337], "face": "(0001)", "cells_in_the_ending": 1, "outer_planes_before_relaxing": "Sb, Sb at 1.5 Å", "bare_work_function_eV": 4.26}, "film": {"formula": "Sr", "space_group": "P6_3/mmc", "lattice_lengths_A": [4.275, 4.275, 7.102], "face": "(0001)", "cells_in_the_ending": 1, "outer_planes_before_relaxing": "Sr, Sr at 3.6 Å", "note": "The lattice lengths are the unstrained crystal's, and the bare levels the strained film's.", "bare_work_function_eV": 2.76}, "fit": "1 cell of Sr(0001) on 1 of Sb(0001), with [2-1-10] along [1-210], in 16.2 Å² and 12 atoms; the film is strained by +1.3% and +1.3% in the plane and −0.5% along its normal", "values": {"work_of_separation_J_per_m2": 1.26, "shortest_distance_across_A": 3.38, "contact_potential_eV": -1.5}, "standard_errors": {}, "definitions": {"work_of_separation_J_per_m2": "The energy to part the interface into two relaxed slabs, with the film still strained.", "shortest_distance_across_A": "The shortest distance between an atom of the substrate and one of the film.", "contact_potential_eV": "The film's work function less the substrate's, on the bare faces that join."}, "search": ["the learned potential PET-MAD, with D3's dispersion, relaxed 32 placings, and has a work of separation of 1.45 J/m² for this one", "Sb ends, before relaxing and in one cell of its face, in Sb, Sb at 1.5 Å", "Sr ends, before relaxing and in one cell of its face, in Sr, Sr at 3.6 Å"], "other_endings": [], "bonding": "shortest distance across 3.38 Å (Sr–Sb, the film's atom first); contacts within 1.17 times their covalent radii and 0.7 Å of both atoms' shortest: Sr–Sb 24.6 per nm² at 3.38–3.88 Å", "structure": {"cell_A": [[4.33, 0.0, 0.0], [-2.165, 3.75, 0.0], [0.0, 0.0, 40.32]], "symbols": "Sb Sb Sb Sb Sb Sb Sb Sb Sr Sr Sr Sr", "substrate_atoms": 8, "positions_from_the_learned_potential_A": [[0.0, 0.01, 7.41], [2.17, 1.25, 8.91], [0.0, 2.5, 11.23], [2.16, 3.75, 12.72], [2.16, 1.25, 14.98], [-0.0, 2.5, 16.51], [0.0, 0.0, 18.57], [2.16, 1.24, 20.17], [2.14, 1.27, 32.91], [4.31, 0.03, 29.48], [2.16, 1.25, 25.99], [2.15, 3.74, 22.43]], "relaxed_positions_A": [[0.0, 0.01, 7.41], [2.17, 1.25, 8.91], [0.0, 2.5, 11.23], [2.16, 3.75, 12.72], [2.16, 1.25, 14.98], [-0.04, 2.52, 16.53], [0.02, -0.01, 18.66], [2.13, 1.27, 20.26], [2.13, 1.27, 32.99], [4.29, 0.03, 29.56], [2.14, 1.27, 26.07], [2.13, 3.77, 22.54]], "largest_force_eV_per_A": 0.013}, "notes_on_the_results": {"warnings": ["Sb has few states at its Fermi level, which its faces, strain or doping can therefore move, and it's calculated without spin–orbit coupling."]}, "run_times": ["structure search with the learned potential PET-MAD and D3 (12 atoms): 78 s on 16 vCPUs (AMD EPYC).", "r²SCAN+rVV10 relaxation of a slab in our DFT code, 2 runs (8 to 12 atoms): 15 to 54 s each on 16 vCPUs (AMD EPYC, Intel Xeon).", "r²SCAN+rVV10 single point of a slab in our DFT code, 2 runs (8 to 12 atoms): 49 to 100 s each on 16 vCPUs (Intel Xeon).", "r²SCAN+rVV10 relaxation of a slab in our DFT code (4 atoms): 28 s on 16 vCPUs (Intel Xeon).", "r²SCAN+rVV10 single point of a slab in our DFT code (4 atoms): 51 s on 16 vCPUs (Intel Xeon)."]}